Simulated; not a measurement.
{"material": "amorphous SiO₂/largely crystalline HfO₂ with an oxide layer of 75% Sc and 25% Mo", "family": "dipole layers between amorphous silica and largely crystalline hafnia", "design": {"dopant": "Sc", "codopant": "Mo", "share": 25}, "added_cations_1e14_per_cm2": {"Mo": 1.81, "Sc": 5.44}, "method": "Learned potentials made this structure. NEP89 quenched the two films, and PET-MAD relaxed them, and then, with every mass set to 25 u, melted the middle of the stack at 5000 K, held it at 3200 K for 4.5 ps, cooled it to 1400 K in 9 ps and then to 100 K, and relaxed it. r²SCAN at 500 eV (PAW, Γ point, dipole correction) then relaxed it for up to 12 steps, towards 0.12 eV/Å. Atoms tagged 0 stayed where the potentials put them, and those tagged 2 moved as one body. The undoped stacks' and crystalline oxides' values were calculated beforehand in the DFT code, with the same PAW files. A threshold shift is the vacuum step of a blank, which is the same stack with a layer of HfO₂, less this stack's.", "check_against_measurements": "This method missed its check: for six elements, differences between mean shifts were 0.32 V off, where 0.25 was allowed and predicting no change gives 0.44. That supports a large change's direction, and not its size. The other quantities are unchecked. No measured shift was compared for Mo. Measured with Sc alone, in other stacks: −0.05 V for a whole film of its oxide, with fixed charge taken out (Adachi et al., ECS Transactions 11(4), 157, 2007).", "limits": "There is no silicon channel, gate metal or fixed charge, and the layer was put at the interface by hand. The potentials have no explicit long-range electrostatics. PET-MAD's energies favour large dipoles more than r²SCAN's do, so it probably exaggerates differences between layers. The slab's free faces can set its gap. The melt's height is fixed by an assumed volume for each oxide, which the added thickness mostly repeats.", "note": "This is one small glass. Its step scatters from glass to glass by 0.6 to 1.2 V, depending on the layer, so only the mean of many is a prediction. A state's shares are as the DFT code divides it among the atoms, and another division would give other shares.", "zero_of_the_shifts": "The blank only adds HfO₂ to HfO₂, which should shift nothing, yet its vacuum step lies 0.26 ± 0.05 V from that of the stack with no layer, for an unknown cause. So the zero of these shifts is unsure by about that much, and those from the blank were mostly more negative than the measured ones. This layer's mean shift is negative from the blank and positive from the stack with no layer, so the calculation doesn't show which way it moves a threshold.", "threshold_shift_of_all_cells_V": {"mean": -0.052, "standard_error": 0.078, "cells": 125, "mean_from_the_stack_with_no_layer": 0.204}, "r2SCAN": {"vacuum_step_hafnia_less_silica_eV": -1.143, "slab_gap_eV": 2.591, "highest_filled_state_shares": {"Si": 0.0, "O": 0.95, "Hf": 0.05, "Sc": 0.0, "Mo": 0.0}, "lowest_empty_state_shares": {"Si": 0.01, "O": 0.37, "Hf": 0.03, "Sc": 0.02, "Mo": 0.56}, "threshold_shift_V": -0.95, "largest_force_left_eV_per_angstrom": 0.112, "dopants": {"Mo": {"effective_coordination_number": 4.37, "oxygen_bond_angstrom": 1.794, "share_of_its_oxygens_on_Si": 0.22, "share_of_its_oxygens_on_Hf": 0.44}, "Sc": {"effective_coordination_number": 4.93, "oxygen_bond_angstrom": 2.079, "share_of_its_oxygens_on_Si": 0.54, "share_of_its_oxygens_on_Hf": 0.5}}, "Si_O_Si_bridges": 41, "oxygens_on_one_Si": 14, "O_O_bonds": 0}, "structure_from_the_learned_potentials": {"cell_angstrom": [10.5, 10.5, 29.0], "elements": "Si O Si Si Si O O O O Si O O Si O O O O O Si O O Si O O Si Si O Si O Si O O O O Si O O Si O Si O O O Si Si O Si Si Si O Si O O O Si O O O O O O O O Si O O O O O Si O O O Hf Hf Hf Hf Hf Hf O Hf O Hf O O O O O Hf Hf O O O O Hf O O O Hf O O O O O Hf O O O O Hf Hf Hf Hf O O O O O O O O Hf O Hf O O O Hf O O O O Hf O O O O Hf O Hf O O Hf O O Sc O Mo O Sc Sc O O Sc O O O Mo O O O O Sc O O Sc O", "tags": "11110110001110111110001100100110001001000111100100111100011001000011011112122121111121212221122221111212121121221211221111211221112211222222122211111111111111111111111", "positions_angstrom": [[8.923, 8.786, 11.786], [9.605, 10.157, 12.145], [6.113, 8.114, 11.337], [2.247, 7.213, 9.398], [8.864, 7.868, 6.254], [10.022, 2.348, 11.838], [1.5, 5.956, 10.165], [5.533, 2.681, 6.591], [7.373, 4.471, 5.951], [2.384, 2.802, 8.807], [8.725, 5.237, 13.696], [9.205, 3.844, 10.094], [4.994, 5.462, 11.63], [10.433, 10.126, 8.482], [3.44, 10.206, 10.006], [8.766, 1.23, 9.686], [9.0, 8.311, 10.223], [3.699, 2.114, 9.526], [7.92, 7.548, 9.285], [9.747, 3.645, 5.302], [7.304, 3.575, 8.395], [9.928, 2.061, 5.682], [0.786, 9.033, 17.35], [2.787, 9.874, 12.739], [4.35, 5.27, 8.711], [6.373, 3.944, 7.101], [2.329, 8.156, 10.717], [0.784, 9.171, 7.47], [3.167, 4.187, 8.592], [1.896, 5.669, 11.74], [1.621, 4.108, 12.002], [6.188, 0.344, 5.572], [8.029, 0.079, 7.418], [1.421, 7.861, 8.155], [1.142, 2.641, 11.607], [2.064, 2.247, 7.343], [4.922, 0.519, 7.925], [5.066, 3.068, 13.602], [10.311, 8.581, 6.333], [8.949, 4.845, 6.084], [3.718, 6.763, 8.79], [9.321, 7.548, 12.705], [7.267, 9.059, 12.052], [8.474, 4.593, 8.901], [4.564, 0.762, 9.488], [1.906, 10.106, 6.786], [2.13, 1.106, 6.21], [8.827, 2.426, 10.732], [5.07, 1.144, 6.425], [5.334, 5.141, 7.442], [1.06, 10.409, 16.554], [4.773, 8.84, 11.725], [5.88, 0.651, 10.396], [7.942, 5.959, 9.53], [7.746, 10.481, 5.812], [3.649, 1.097, 5.626], [9.071, 6.394, 5.579], [5.154, 5.004, 10.092], [4.911, 1.681, 12.747], [9.815, 1.931, 7.311], [0.899, 1.515, 5.211], [9.182, 9.07, 19.061], [9.45, 4.824, 7.641], [9.256, 0.728, 8.25], [8.181, 7.773, 7.739], [7.981, 8.925, 5.372], [3.484, 5.949, 11.942], [5.392, 4.271, 12.602], [8.751, 1.072, 5.095], [3.265, 9.316, 11.336], [6.452, 8.055, 9.754], [1.251, 2.567, 9.957], [7.572, 7.586, 17.56], [6.992, 9.075, 23.476], [6.743, 3.872, 20.034], [8.742, 6.491, 22.377], [5.239, 1.239, 22.375], [3.635, 5.201, 19.783], [5.24, 6.488, 22.378], [8.911, 3.756, 20.051], [0.106, 3.448, 16.142], [5.237, 0.796, 20.307], [6.907, 1.55, 15.898], [4.865, 3.671, 20.257], [1.739, 10.37, 23.846], [2.234, 7.135, 15.746], [10.495, 5.082, 21.898], [1.708, 5.809, 20.249], [10.491, 9.078, 23.477], [1.74, 6.489, 22.382], [10.487, 10.332, 21.893], [5.72, 8.916, 19.471], [5.185, 6.456, 20.321], [3.488, 10.327, 21.891], [10.491, 3.825, 23.479], [6.992, 2.352, 22.087], [1.738, 2.676, 23.902], [3.42, 0.361, 18.391], [9.514, 7.897, 17.39], [6.743, 5.221, 18.665], [10.214, 6.232, 18.0], [8.742, 7.926, 23.904], [3.132, 3.881, 18.329], [5.24, 10.368, 23.848], [6.961, 7.07, 19.326], [10.492, 7.608, 22.087], [1.881, 2.703, 16.39], [0.502, 0.887, 17.891], [8.738, 10.368, 23.851], [4.577, 10.47, 16.722], [8.742, 1.24, 22.376], [3.491, 9.075, 23.475], [0.36, 10.037, 19.704], [1.74, 7.929, 23.905], [6.638, 0.111, 17.412], [8.706, 6.479, 20.271], [6.992, 10.325, 21.891], [3.49, 7.601, 22.089], [2.598, 0.106, 15.893], [6.393, 3.166, 14.593], [5.343, 0.394, 14.942], [6.932, 0.136, 19.498], [10.49, 2.36, 22.084], [9.194, 2.294, 18.752], [1.636, 1.627, 12.749], [6.992, 7.602, 22.088], [8.738, 5.118, 23.848], [3.844, 9.71, 19.95], [0.296, 3.563, 18.377], [3.438, 6.742, 18.305], [5.241, 2.676, 23.901], [3.487, 5.075, 21.895], [10.33, 5.248, 19.694], [7.147, 2.174, 18.966], [6.988, 5.076, 21.893], [3.49, 2.352, 22.088], [5.238, 5.117, 23.851], [3.489, 3.824, 23.478], [8.742, 2.676, 23.904], [1.738, 1.241, 22.373], [8.924, 0.839, 20.139], [5.241, 7.927, 23.902], [6.991, 3.824, 23.476], [1.74, 5.119, 23.858], [7.935, 1.177, 14.071], [2.094, 2.178, 18.549], [0.077, 0.172, 15.326], [10.036, 6.377, 14.044], [1.078, 6.407, 12.936], [8.19, 3.241, 13.551], [3.223, 0.889, 13.87], [1.521, 1.26, 20.244], [9.954, 2.83, 14.386], [3.8, 3.547, 16.401], [8.716, 2.51, 16.756], [3.688, 3.032, 14.412], [4.466, 5.443, 15.986], [3.702, 6.951, 16.565], [9.641, 7.577, 15.286], [5.104, 2.12, 16.776], [1.973, 8.983, 19.998], [7.554, 2.455, 11.721], [6.547, 0.675, 12.211], [4.664, 8.478, 16.424], [6.076, 6.627, 11.946], [10.108, 0.899, 13.606], [0.311, 5.224, 15.283]]}, "structure_after_r2SCAN": {"cell_angstrom": [10.5, 10.5, 29.0], "elements": "Si O Si Si Si O O O O Si O O Si O O O O O Si O O Si O O Si Si O Si O Si O O O O Si O O Si O Si O O O Si Si O Si Si Si O Si O O O Si O O O O O O O O Si O O O O O Si O O O Hf Hf Hf Hf Hf Hf O Hf O Hf O O O O O Hf Hf O O O O Hf O O O Hf O O O O O Hf O O O O Hf Hf Hf Hf O O O O O O O O Hf O Hf O O O Hf O O O O Hf O O O O Hf O Hf O O Hf O O Sc O Mo O Sc Sc O O Sc O O O Mo O O O O Sc O O Sc O", "tags": "11110110001110111110001100100110001001000111100100111100011001000011011112122121111121212221122221111212121121221211221111211221112211222222122211111111111111111111111", "positions_angstrom": [[8.906, 8.76, 11.768], [9.549, 10.159, 12.093], [6.095, 8.064, 11.331], [2.243, 7.193, 9.383], [8.864, 7.868, 6.254], [10.02, 2.339, 11.861], [1.508, 5.917, 10.123], [5.533, 2.681, 6.591], [7.373, 4.471, 5.951], [2.384, 2.802, 8.807], [8.79, 5.106, 13.543], [9.212, 3.822, 10.097], [5.003, 5.411, 11.618], [10.433, 10.126, 8.482], [3.446, 10.198, 10.006], [8.774, 1.226, 9.689], [8.99, 8.296, 10.205], [3.701, 2.107, 9.527], [7.91, 7.527, 9.278], [9.747, 3.645, 5.302], [7.304, 3.575, 8.395], [9.928, 2.061, 5.682], [0.724, 8.771, 17.338], [2.749, 9.804, 12.723], [4.35, 5.27, 8.711], [6.373, 3.944, 7.101], [2.317, 8.134, 10.694], [0.784, 9.171, 7.47], [3.167, 4.187, 8.592], [1.911, 5.62, 11.692], [1.633, 4.067, 11.996], [6.188, 0.344, 5.572], [8.029, 0.079, 7.418], [1.421, 7.861, 8.155], [1.145, 2.599, 11.61], [2.064, 2.247, 7.343], [4.922, 0.519, 7.925], [5.07, 2.974, 13.546], [10.311, 8.581, 6.333], [8.949, 4.845, 6.084], [3.718, 6.763, 8.79], [9.322, 7.535, 12.688], [7.251, 9.002, 12.042], [8.484, 4.576, 8.906], [4.569, 0.753, 9.489], [1.906, 10.106, 6.786], [2.13, 1.106, 6.21], [8.83, 2.411, 10.749], [5.07, 1.144, 6.425], [5.334, 5.141, 7.442], [1.008, 10.113, 16.458], [4.755, 8.792, 11.708], [5.898, 0.612, 10.37], [7.954, 5.941, 9.533], [7.746, 10.481, 5.812], [3.649, 1.097, 5.626], [9.071, 6.394, 5.579], [5.172, 4.979, 10.075], [4.924, 1.599, 12.682], [9.815, 1.931, 7.311], [0.899, 1.515, 5.211], [9.073, 8.778, 18.949], [9.45, 4.824, 7.641], [9.256, 0.728, 8.25], [8.181, 7.773, 7.739], [7.981, 8.925, 5.372], [3.494, 5.907, 11.901], [5.374, 4.207, 12.581], [8.751, 1.072, 5.095], [3.256, 9.285, 11.317], [6.435, 8.009, 9.749], [1.251, 2.537, 9.955], [7.555, 7.21, 17.429], [6.976, 8.736, 23.341], [6.716, 3.5, 19.915], [8.726, 6.152, 22.242], [5.223, 0.9, 22.24], [3.617, 4.908, 19.665], [5.223, 6.149, 22.244], [8.885, 3.45, 19.925], [0.12, 3.446, 16.148], [5.246, 0.433, 20.177], [6.89, 1.406, 15.875], [4.844, 3.366, 20.157], [1.722, 10.031, 23.711], [2.229, 7.097, 15.63], [10.478, 4.743, 21.763], [1.684, 5.518, 20.112], [10.475, 8.738, 23.342], [1.723, 6.15, 22.247], [10.471, 9.992, 21.758], [5.74, 8.584, 19.306], [5.142, 6.172, 20.189], [3.472, 9.988, 21.756], [10.474, 3.486, 23.344], [6.975, 2.013, 21.952], [1.722, 2.337, 23.768], [3.416, 0.051, 18.3], [9.476, 7.535, 17.304], [6.691, 4.875, 18.565], [10.169, 5.777, 17.77], [8.725, 7.587, 23.769], [3.112, 3.584, 18.242], [5.223, 10.028, 23.713], [6.934, 6.729, 19.2], [10.475, 7.269, 21.952], [1.836, 2.577, 16.264], [0.464, 0.629, 17.751], [8.722, 10.029, 23.717], [4.577, 10.245, 16.618], [8.725, 0.901, 22.242], [3.474, 8.736, 23.34], [0.34, 9.714, 19.55], [1.724, 7.59, 23.77], [6.616, -0.147, 17.263], [8.713, 6.17, 20.115], [6.976, 9.986, 21.756], [3.473, 7.262, 21.955], [2.543, -0.101, 15.846], [6.382, 3.038, 14.557], [5.275, 0.26, 14.845], [6.972, -0.214, 19.364], [10.474, 2.02, 21.949], [9.215, 1.989, 18.638], [1.634, 1.566, 12.731], [6.975, 7.263, 21.953], [8.721, 4.778, 23.714], [3.853, 9.364, 19.827], [0.341, 3.246, 18.347], [3.406, 6.464, 18.164], [5.224, 2.336, 23.766], [3.47, 4.736, 21.76], [10.317, 4.917, 19.575], [7.153, 1.82, 18.843], [6.972, 4.737, 21.758], [3.473, 2.013, 21.953], [5.222, 4.778, 23.716], [3.473, 3.485, 23.344], [8.726, 2.337, 23.77], [1.721, 0.902, 22.238], [8.931, 0.53, 20.026], [5.224, 7.588, 23.767], [6.974, 3.484, 23.342], [1.724, 4.78, 23.723], [7.932, 1.064, 14.054], [2.105, 1.849, 18.421], [0.029, -0.203, 15.216], [10.059, 6.274, 13.937], [1.088, 6.415, 12.834], [8.22, 3.128, 13.576], [3.232, 0.798, 13.855], [1.482, 0.936, 20.098], [9.974, 2.693, 14.442], [3.779, 3.374, 16.327], [8.679, 2.369, 16.702], [3.687, 2.901, 14.347], [4.395, 5.263, 15.801], [3.682, 6.771, 16.438], [9.586, 7.376, 15.255], [5.066, 1.922, 16.723], [1.958, 8.684, 19.886], [7.557, 2.412, 11.733], [6.572, 0.608, 12.19], [4.712, 8.252, 16.336], [6.071, 6.582, 11.954], [10.128, 0.788, 13.615], [0.412, 5.117, 15.087]]}, "run_times": ["melt and quench of 2 cells with the learned potential PET-MAD, 64 runs (167 atoms): 2,486 to 5,265 s each on 4 vCPUs (AMD EPYC, Intel Xeon).", "r²SCAN relaxation, 127 runs (167 atoms): 100 to 968 s each on 16 vCPUs (AMD EPYC, Intel Xeon).", "HSE06 single point, 4 runs (167 atoms): 435 to 449 s each on 16 vCPUs (AMD EPYC)."]}